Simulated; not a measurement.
{"formula": "BiCl2F", "space_group": "Immm", "property": "spin–orbit splittings at the band edges", "method": {"name": "r²SCAN with spin–orbit coupling", "program": "dft", "known_error": "In our tests on 11 semiconductors with no atom heavier than tellurium, r²SCAN's split-off energies were typically 5% under the measured ones (in Carrier and Wei, arXiv:cond-mat/0403409), while its gaps are usually too narrow, and its spin splittings have had only one test against measurement (Sakano et al., arXiv:1205.3005)."}, "notes": ["The bands, and so the gap, were made self-consistent with spin–orbit coupling, with no atom moved.", "The crystal has an inversion, which with time reversal keeps every level twofold, so no band's spins are split.", "Coordinates of k are in the reciprocal axes of the conventional cell.", "The remaining notes are on the crystal's structure and ground state.", "Without spin–orbit coupling, the gap in r²SCAN+rVV10 of a compound of Pb, Bi or Po can be far wider than the real one, as it is in PbTe and Bi₂Te₃.", "With spin–orbit coupling a gap in r²SCAN+rVV10 is usually too narrow, so it needn't be nearer the real one than the gap without."], "caution": "The crystal's structure or ground state is in some doubt; see the notes after the results.", "structure": {"cell": {"a": 4.105, "b": 4.506, "c": 10.927}, "sites": [["Bi", "2a", 0, 0, 0], ["Cl", "4j", 0.5, 0, 0.1659], ["F", "2d", 0.5, 0, 0.5]], "relaxed_in": "r²SCAN+rVV10", "starting_structure": "a calculated one from the Alexandria database"}, "values": {"r²SCAN_gap_without_the_coupling_eV": 3.09, "r²SCAN_gap_with_the_coupling_eV": 2.24, "valence_top_at": "zone-boundary point k = (0.5, 0.5, 0.5)", "conduction_bottom_at": "zone-boundary point k = (0, 0.5, 0.5)", "valence_spin_splitting_meV": 0, "valence_spin_splitting_coefficient_α_eV_Å": 0, "conduction_spin_splitting_meV": 0, "conduction_spin_splitting_coefficient_α_eV_Å": 0}, "ground_state": {"method": "r²SCAN+rVV10", "program": "dft", "energy_above_hull_meV_per_atom": 67, "magnetic_order": "none"}, "notes_on_the_results": {"notes": ["Without the coupling, the conduction edge at the zone-boundary point k = (0, 0.5, 0.5) has three levels within 1.55 eV. With it, the second pair of levels there lies 2.01 eV higher than the first, and the third 2.85 eV higher. The closest fit to one threefold level has a split-off energy of 2.12 eV. That doesn't count as a value, since levels so far apart may be unrelated, and fit by chance.", "Without the coupling, the valence edge isn't a threefold level that lies clear of the other bands, so it gets no split-off energy.", "The remaining notes are on the crystal's structure and ground state.", "The crystal's relaxation moved far from the starting structure."]}, "run_times": {"this_property": ["r²SCAN single point, 2 runs (4 atoms): 5 s (120 k-points) and 7 s (432 k-points) on 4 vCPUs (Intel Xeon).", "r²SCAN single point with band energies, 3 runs (4 atoms, 120 k-points): from 5 s (bands at 8 k-points) to 10 s (bands at 110 k-points) on 4 vCPUs (Intel Xeon), summing to 21 s.", "r²SCAN+SOC single point with band energies (4 atoms, 120 k-points, with a search for the band edges over many further k-points): 5 s on 16 vCPUs (Intel Xeon).", "Together these used 3.5 vCPU-minutes."]}}